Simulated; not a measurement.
{"formula": "K2BaHgSb2", "space_group": "Pmc2_1", "property": "refractive index and optical absorption", "method": {"name": "r²SCAN with spin–orbit coupling, by independent particles, with the shift that would give HSE06's gap without the coupling, and without excitons, local fields or phonons", "program": "dft"}, "notes": ["Optical spectrum by independent particles, in the DFT code with r²SCAN and spin–orbit coupling, on the structure that r²SCAN+rVV10 relaxed, without excitons, local fields or phonons. Each transition is smeared by 0.1 eV, which limits how well an onset is placed.", "The remaining notes are on the crystal's structure and ground state.", "With spin–orbit coupling a gap in r²SCAN+rVV10 is usually too narrow, so it needn't be nearer the real one than the gap without."], "caution": "Some of these results are doubtful; see the notes after them.", "values": {"refractive_index_at_589_nm": null, "onset_of_direct_absorption_at_1_per_μm_eV": null}, "structure": {"cell": {"a": 5.013, "b": 9.794, "c": 8.574}, "sites": [["K", "2a", 0, 0.1619, 0], ["K", "2b", 0.5, 0.0753, 0.3274], ["Ba", "2a", 0, 0.454, 0.3527], ["Hg", "2b", 0.5, 0.3226, 0.6898], ["Sb", "2a", 0, 0.1776, 0.6094], ["Sb", "2b", 0.5, 0.384, 0.0684]], "relaxed_in": "r²SCAN+rVV10", "starting_structure": "a calculated one, made by putting other elements into a structure from the Materials Project or the Crystallography Open Database and relaxing it with the learned potential PET-OMat"}, "ground_state": {"method": "r²SCAN+rVV10", "program": "dft", "energy_above_hull_meV_per_atom": 0, "magnetic_order": "none"}, "notes_on_the_results": {"notes": ["Since the unshifted direct gap with the coupling is so narrow, none of the figures in these notes is given as a value.", "Every transition is moved up by 0.17 eV, which without the coupling would make the least direct gap 0.33 eV, as in HSE06. The coupling narrows r²SCAN's least direct gap by 0.12 eV, to 0.04 eV, which the shift makes 0.21 eV. The band gap is taken as 0.21 eV too, since the change in r²SCAN's would leave the one in HSE06 at 0.22 eV, above that direct gap.", "Averaged over polarisations, absorption reaches 1 per μm (10⁴ cm⁻¹) at 0.25 eV, which is 0.04 eV above the band gap of 0.21 eV, and 10 per μm at 1.52 eV. At 589 nm (2.10 eV) it is 36 per μm.", "Some polarisation reaches 1 per μm at 0.21 eV, and at 0.50 eV all of them do, a spread of 0.28 eV. By axis, it is first reached at 0.36 eV along a, 0.50 eV along b and 0.21 eV along c.", "Up to 7 eV, the mean ε₂, smoothed by 0.1 eV, has a peak of 12 at 2.2 eV.", "With the ions held, the mean permittivity is 14.15 in the static limit, for a long-wave index of 3.76 and a birefringence of 0.722. At 589 nm the mean refractive index is 3.62 (4.06 along a, 3.42 along b and 3.39 along c), with a birefringence of 0.664. That photon's energy lies above the direct gap, so the index there is the real part of a complex one, and can change fast with the wavelength. The mean index doesn't rise from 656 nm to 486, where it is 3.86 and 3.07, so it has no Abbe number.", "Sunlight (AM1.5G) offers 69.0 mA/cm² above the band gap of 0.21 eV, of which a film 500 nm thick on a mirror, with no reflection at its front, absorbs 67.1. With only the radiative loss of a perfect absorber with that gap, the film's efficiency would be 1.8%.", "Without the coupling, by the same functional and shift, absorption would reach 1 per μm at 0.35 eV, which is 0.04 eV above its band gap of 0.31 eV; the spread between polarisations would be 0.29 eV; at 589 nm the absorption would be 31 per μm and the index 3.75; the film's efficiency would be 5.4%.", "The shift exceeds the unshifted direct gap with the coupling, so the strength of the absorption near the edge is uncertain. The coupling could be strong enough here to have inverted the bands, which this crystal's symmetry wouldn't show. If it has, this isn't an ordinary insulator's spectrum. With the coupling the unshifted direct gap is under 0.15 eV. In this sum one k-point at so narrow a gap stands for its whole cell of the mesh, or is missed, so the absorption near the edge and the permittivity can be out several times over.", "The remaining notes are on the crystal's structure and ground state.", "In r²SCAN+rVV10, a gap as narrow as this crystal's is often half the real one, or less."], "on_the_method": {"known_error": "Our tests don't cover a spectrum that fails its checks."}}, "run_times": {"this_property": ["r²SCAN single point, 2 runs (12 atoms): 27 s (24 k-points) and 72 s (108 k-points) on 4 vCPUs (Intel Xeon).", "r²SCAN single point with band energies (12 atoms, 48 k-points, bands at 88 k-points): 42 s on 16 vCPUs (Intel Xeon).", "r²SCAN single point with band energies, 2 runs (12 atoms, 48 k-points): 36 s (bands at 8 k-points) and 43 s (bands at 4 k-points) on 4 vCPUs (Intel Xeon).", "HSE06 single point (12 atoms, 32 k-points): 31 s on 16 vCPUs (Intel Xeon).", "HSE06 single point with band energies, 2 runs (12 atoms, 32 k-points, bands at 4 k-points): 54 to 67 s each on 16 vCPUs (Intel Xeon).", "r²SCAN+SOC single point with band energies (12 atoms, 32 k-points, with a search for the band edges over many further k-points): 56 s on 16 vCPUs (Intel Xeon).", "r²SCAN+SOC ground state and band symmetries (12 atoms, 96 k-points): 1.8 min on 16 vCPUs (AMD EPYC).", "r²SCAN+SOC single point with independent-particle optics (12 atoms, 180 k-points, 1,440-point k-mesh for the optics, 320 bands): 15 min on 16 vCPUs (AMD EPYC).", "r²SCAN single point with independent-particle optics (12 atoms, 180 k-points, 1,440-point k-mesh for the optics, 160 bands): 3.5 min on 16 vCPUs (Intel Xeon).", "r²SCAN single point with independent-particle optics (12 atoms, 72 k-points, 160 bands, k·p interpolation between the k-points): 4.1 min on 4 vCPUs (Intel Xeon).", "Together these used 6.9 vCPU-hours."]}}